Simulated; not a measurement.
{"material": "amorphous Tb₀.₈Si₀.₂O₀.₉₇N₀.₄₂ on monolayer MoS₂", "family": "amorphous insulators on monolayer channels", "design": {"channel": "MoS2", "host": "Tb", "guest": "Si", "share": 0.2, "nitrogen": 0.3}, "what": "one periodic stack of amorphous Tb₀.₈Si₀.₂O₀.₉₇N₀.₄₂ and monolayer MoS₂, with two interfaces", "formula": "Mo12Tb40H8N22O51S24Si10", "method": "A stack is periodic, with one perfect trigonal prismatic sheet of 12 formula units between the two faces of a film of the insulator. The film was melted and quenched alone by the learned potential PET-MAD, with every mass set to 25 u, and four hydrogens on each face, which extra anions balance (two H₂O in an oxide). Restraints kept it within 21 Å, the anions apart, and each hydrogen on an anion near its face. That potential, with D3's dispersion, laid the sheet on the film and set the stack's height. Then r²SCAN+rVV10 relaxed its atoms for up to about eight steps at Γ, and r²SCAN at one other k-point lined up the sheet and the film's middle by the potentials at their atoms. The insulator's edges are medians over 6 cells of the glass alone, which PET-MAD quenched and r²SCAN relaxed. They are from PBE0 with 1/ε∞ of exact exchange, in one snapshot of PET-MAD's zero-point and 300 K vibrations. The sheet is cut from the 2H crystal, as r²SCAN+rVV10 relaxes that. Its edges are the free sheet's in HSE06, each moved as spin–orbit coupling moves r²SCAN's. The code is our DFT code, but for the crystal, the spin–orbit shifts and the glass's ε∞, which are VASP's.", "check_against_measurements": {"summary": "This method failed its check, against 20 barriers for holes by photoemission on MoS₂ and WS₂ of one or more layers. A change of insulator was 1.31 eV off (root mean square), where 0.5 was allowed and predicting no change gives 1.28. The values were 1.0 eV off, and the worst, one each of TiO₂ and ZnO, 2.5 eV. Three changes of channel on silica were 0.95 eV off, against 0.57. Six conduction edges by internal photoemission were from 0.4 eV too low to 1.4 eV too high. These figures are from before hydrogen was tethered to the anions in the melt. The channel's gap, which the barrier for electrons subtracts, is unchecked, as are the density, the permittivity and the bonds.", "properties": {}}, "known_limit": "Where our DFT code holds a lanthanide's 4f shell in the core, it uses pslibrary's PAW files with an added f projector. That projector was set by agreement with VASP, so a repeat in VASP isn't wholly independent.", "caveats": ["The barriers rest on the dipoles of the film's faces, which the potential and the assumed amount of hydrogen set, and the standard errors leave that out. The potential feels no long-range field, and nothing keeps a film unpolarised. So a stack's barriers are for the film's middle, between faces whose own can differ by 2 eV. An insulator that is grown on a sheet may meet it quite differently, and its screening of the sheet's gap isn't included.", "A stack has a gap if r²SCAN gives it over 0.3 eV at its one k-point. The others are averaged in, and the mean is unsound if they are the majority.", "The learned potential treated Tb as Y. DFT has Tb with its 4f shell in the core, so the edges leave out any 4f levels.", "By our own rule, a cell is partly crystallised if its cations' strongest Bragg peak is over half a perfect crystal's. Glassy ones have 0.15 to 0.4 of it, and some lie between.", "The hybrid's gaps of these glasses can miss those of real films by about 2 eV either way. Silica's is 9.9 eV against a measured 8.9 (Afanas'ev and Stesmans, 2000).", "The quick quench leaves defects in some films, such as molecules of water, or silicon with under four anions."], "this_stack": {"electron_barrier_ev": null, "hole_barrier_ev": null, "r2scan_gap_at_one_k_point_ev": 0.175}, "mean_of_all_stacks": {"electron_barrier_ev": null, "hole_barrier_ev": null, "percent_with_a_gap": 25.0}, "partly_crystallised": false, "strongest_bragg_peak_of_the_cations": 0.284, "closest_pair_across_without_hydrogen": {"atoms": "S–N", "angstrom": 2.81}, "hydrogens_on_no_anion": 0, "oxygens_with_two_or_more_hydrogens": 0, "silicons_with_under_four_anions": 0, "quench_ps": 14.4, "structure_from_learned_potential": {"lattice_angstrom": [[11.0, 0.0, 0.0], [-5.5, 9.526, 0.0], [0.0, 0.0, 25.844]], "sites_fractional": [["Mo", 0.1859, 0.6468, 0.0623], ["S", 0.8531, 0.3112, 0.0006], ["S", 0.8542, 0.3143, 0.1212], ["Mo", 0.3548, 0.9814, 0.0615], ["S", 0.022, 0.6468, 0.0005], ["S", 0.0159, 0.6472, 0.1204], ["Mo", 0.1874, 0.1458, 0.0607], ["S", 0.8553, 0.8141, 0.0005], ["S", 0.8546, 0.8134, 0.1208], ["Mo", 0.3548, 0.4782, 0.0614], ["S", 0.02, 0.1461, 0.0004], ["S", 0.0207, 0.1455, 0.1209], ["Mo", 0.5211, 0.8133, 0.0622], ["S", 0.186, 0.4791, 0.0025], ["S", 0.1867, 0.4773, 0.1206], ["Mo", 0.5196, 0.311, 0.0606], ["S", 0.1888, 0.9804, 0.0001], ["S", 0.1877, 0.9796, 0.1208], ["Mo", 0.6883, 0.6459, 0.0604], ["S", 0.3541, 0.3121, 0.0009], ["S", 0.354, 0.3121, 0.1214], ["Mo", 0.8541, 0.9798, 0.061], ["S", 0.5202, 0.6461, 0.0013], ["S", 0.5226, 0.6458, 0.1214], ["Mo", 0.6873, 0.1472, 0.0616], ["S", 0.354, 0.8144, 0.0032], ["S", 0.354, 0.8145, 0.1221], ["Mo", 0.8539, 0.4784, 0.06], ["S", 0.521, 0.1458, 0.0009], ["S", 0.5208, 0.1475, 0.1217], ["Mo", 0.0212, 0.8141, 0.0603], ["S", 0.6869, 0.4785, 0.0], ["S", 0.6867, 0.4765, 0.1188], ["Mo", 0.0179, 0.3105, 0.0612], ["S", 0.686, 0.9796, 0.0017], ["S", 0.6888, 0.9812, 0.1222], ["O", 0.5062, 0.3929, 0.6106], ["Tb", 0.4307, 0.2063, 0.6596], ["Si", 0.4556, 0.2737, 0.4311], ["O", 0.5549, 0.9725, 0.7422], ["O", 0.4573, 0.1342, 0.7751], ["Tb", 0.2627, 0.6571, 0.57], ["O", 0.9655, 0.8396, 0.6291], ["O", 0.062, 0.1198, 0.7295], ["N", 0.4184, 0.0175, 0.6096], ["O", 0.6181, 0.1983, 0.6934], ["Tb", 0.6166, 0.6949, 0.2691], ["O", 0.2911, 0.4117, 0.8959], ["Tb", 0.9321, 0.8705, 0.3571], ["O", 0.0832, 0.8083, 0.3208], ["O", 0.2911, 0.2371, 0.4275], ["Tb", 0.3483, 0.8709, 0.6887], ["Tb", 0.6154, 0.5756, 0.4087], ["O", 0.4055, 0.562, 0.3987], ["O", 0.7828, 0.8407, 0.6991], ["Tb", 0.0495, 0.5455, 0.6955], ["Tb", 0.6322, 0.8288, 0.7587], ["Tb", 0.1254, 0.2674, 0.6654], ["O", 0.0227, 0.1995, 0.2448], ["N", 0.5294, 0.3413, 0.3726], ["Tb", 0.6299, 0.4145, 0.2915], ["Tb", 0.9608, 0.6594, 0.2529], ["O", 0.6653, 0.6817, 0.6136], ["Tb", 0.2966, 0.342, 0.3472], ["N", 0.1166, 0.1636, 0.8386], ["Tb", 0.7878, 0.465, 0.8017], ["Tb", 0.438, 0.5793, 0.6405], ["Si", 0.5084, 0.9347, 0.5907], ["O", 0.887, 0.9498, 0.2828], ["Tb", 0.9488, 0.5774, 0.5766], ["O", 0.6541, 0.7201, 0.4838], ["N", 0.7385, 0.604, 0.2319], ["Tb", 0.0923, 0.0628, 0.4593], ["Tb", 0.7413, 0.5969, 0.6818], ["N", 0.3665, 0.5188, 0.5463], ["Tb", 0.9781, 0.4373, 0.3578], ["N", 0.8001, 0.1797, 0.3546], ["O", 0.109, 0.9916, 0.2276], ["Tb", 0.176, 0.9388, 0.5975], ["Tb", 0.3182, 0.9459, 0.4836], ["O", 0.8572, 0.4563, 0.4246], ["Si", 0.2313, 0.3361, 0.8377], ["N", 0.0125, 0.6014, 0.8312], ["Tb", 0.3186, 0.2816, 0.5479], ["Si", 0.8797, 0.1625, 0.4096], ["O", 0.4909, 0.1417, 0.4424], ["O", 0.0405, 0.3054, 0.4129], ["O", 0.1851, 0.4615, 0.3194], ["N", 0.3927, 0.3938, 0.81], ["O", 0.8886, 0.9197, 0.5166], ["O", 0.9088, 0.0269, 0.4069], ["N", 0.083, 0.8922, 0.7984], ["O", 0.8568, 0.4825, 0.3024], ["Si", 0.4672, 0.4393, 0.7509], ["Si", 0.1896, 0.8204, 0.3727], ["O", 0.3626, 0.6863, 0.8992], ["O", 0.3498, 0.3191, 0.7112], ["Tb", 0.5594, 0.1154, 0.3587], ["Si", 0.8226, 0.7615, 0.4911], ["O", 0.8214, 0.9776, 0.8012], ["Tb", 0.7164, 0.3249, 0.4818], ["N", 0.1455, 0.8936, 0.4228], ["Tb", 0.2368, 0.6331, 0.8281], ["O", 0.2103, 0.497, 0.6523], ["O", 0.1447, 0.4087, 0.8109], ["Si", 0.0524, 0.0738, 0.2648], ["Tb", 0.0194, 0.6505, 0.4594], ["Tb", 0.9496, 0.1995, 0.7799], ["O", 0.3924, 0.6572, 0.2476], ["O", 0.5987, 0.8746, 0.3057], ["N", 0.5338, 0.1711, 0.2763], ["N", 0.8315, 0.6308, 0.5216], ["O", 0.8032, 0.3383, 0.5603], ["O", 0.6898, 0.5415, 0.8591], ["O", 0.2365, 0.0617, 0.52], ["O", 0.6165, 0.4378, 0.745], ["N", 0.4524, 0.7898, 0.6308], ["O", 0.9484, 0.1745, 0.6126], ["O", 0.1971, 0.7273, 0.7535], ["Tb", 0.7748, 0.0679, 0.2819], ["Tb", 0.9479, 0.2581, 0.5338], ["N", 0.7865, 0.1476, 0.4656], ["O", 0.2251, 0.1655, 0.6175], ["O", 0.8608, 0.7487, 0.4312], ["N", 0.1627, 0.119, 0.3172], ["Tb", 0.5968, 0.546, 0.545], ["O", 0.7404, 0.2343, 0.7867], ["O", 0.2407, 0.9988, 0.6945], ["Si", 0.0506, 0.7257, 0.7854], ["N", 0.5352, 0.3839, 0.4814], ["Tb", 0.2764, 0.0185, 0.2823], ["O", 0.13, 0.2491, 0.5062], ["O", 0.5231, 0.5926, 0.7209], ["N", 0.3545, 0.9129, 0.3473], ["O", 0.4532, 0.4694, 0.2879], ["Tb", 0.7861, 0.2404, 0.6392], ["O", 0.4658, 0.6928, 0.8101], ["O", 0.724, 0.6767, 0.3382], ["O", 0.4481, 0.8644, 0.527], ["Tb", 0.9537, 0.9428, 0.8529], ["N", 0.919, 0.6525, 0.7385], ["N", 0.686, 0.0175, 0.5802], ["Tb", 0.807, 0.9085, 0.6172], ["O", 0.1527, 0.7789, 0.533], ["Si", 0.596, 0.1377, 0.7534], ["O", 0.7278, 0.7977, 0.8909], ["Tb", 0.6707, 0.9349, 0.5001], ["Tb", 0.256, 0.1241, 0.7771], ["O", 0.8514, 0.4784, 0.6505], ["N", 0.0781, 0.5018, 0.5169], ["Tb", 0.1857, 0.445, 0.2376], ["O", 0.9553, 0.3106, 0.7052], ["N", 0.1606, 0.6558, 0.391], ["N", 0.106, 0.588, 0.2263], ["Tb", 0.5152, 0.6022, 0.8732], ["Tb", 0.0036, 0.8982, 0.7134], ["Tb", 0.3554, 0.6908, 0.3401], ["Tb", 0.2301, 0.4626, 0.4676], ["O", 0.1453, 0.7103, 0.6347], ["H", 0.3848, 0.7294, 0.2294], ["H", 0.7131, 0.5883, 0.1936], ["H", 0.1616, 0.6442, 0.1947], ["H", 0.5503, 0.1602, 0.2379], ["H", 0.332, 0.6944, 0.9332], ["H", 0.76, 0.589, 0.8855], ["H", 0.2288, 0.4111, 0.9224], ["H", 0.7068, 0.8623, 0.9087]]}, "structure_after_r2scan": {"lattice_angstrom": [[11.0, 0.0, 0.0], [-5.5, 9.526, 0.0], [0.0, 0.0, 25.844]], "sites_fractional": [["Mo", 0.2197, 0.6505, 0.0645], ["S", 0.8884, 0.3144, 0.0027], ["S", 0.8877, 0.3174, 0.1245], ["Mo", 0.3886, 0.9842, 0.0635], ["S", 0.0566, 0.65, 0.0019], ["S", 0.051, 0.6502, 0.1231], ["Mo", 0.2215, 0.1496, 0.063], ["S", 0.8894, 0.8176, 0.0018], ["S", 0.8878, 0.8146, 0.1233], ["Mo", 0.3879, 0.4816, 0.0636], ["S", 0.0541, 0.1493, 0.0027], ["S", 0.055, 0.1471, 0.1237], ["Mo", 0.5544, 0.8154, 0.0639], ["S", 0.2186, 0.4824, 0.0053], ["S", 0.2209, 0.4823, 0.1242], ["Mo", 0.5547, 0.3153, 0.0623], ["S", 0.2227, 0.984, 0.0023], ["S", 0.2215, 0.9828, 0.1232], ["Mo", 0.7222, 0.6495, 0.062], ["S", 0.388, 0.3163, 0.0026], ["S", 0.3886, 0.315, 0.1239], ["Mo", 0.8883, 0.9822, 0.0633], ["S", 0.5521, 0.6478, 0.0027], ["S", 0.5564, 0.6487, 0.1236], ["Mo", 0.7215, 0.1499, 0.0636], ["S", 0.3878, 0.8174, 0.0049], ["S", 0.3882, 0.8178, 0.1247], ["Mo", 0.8894, 0.4829, 0.0622], ["S", 0.5552, 0.1488, 0.0025], ["S", 0.555, 0.1508, 0.124], ["Mo", 0.0547, 0.8166, 0.0621], ["S", 0.7219, 0.4821, 0.0014], ["S", 0.7223, 0.4812, 0.1213], ["Mo", 0.0527, 0.3138, 0.0643], ["S", 0.7205, 0.9824, 0.0035], ["S", 0.7219, 0.9828, 0.1245], ["O", 0.4979, 0.3954, 0.6116], ["Tb", 0.4243, 0.2087, 0.6613], ["Si", 0.4432, 0.2716, 0.4298], ["O", 0.5425, 0.9698, 0.7438], ["O", 0.4512, 0.1378, 0.7752], ["Tb", 0.2539, 0.656, 0.5696], ["O", 0.9512, 0.828, 0.6295], ["O", 0.0543, 0.1217, 0.7308], ["N", 0.4104, 0.019, 0.6102], ["O", 0.6116, 0.1954, 0.6938], ["Tb", 0.6066, 0.6949, 0.2685], ["O", 0.2865, 0.405, 0.899], ["Tb", 0.9253, 0.8682, 0.3552], ["O", 0.0771, 0.8036, 0.3178], ["O", 0.2782, 0.2323, 0.4263], ["Tb", 0.3376, 0.8698, 0.6884], ["Tb", 0.6087, 0.5735, 0.4089], ["O", 0.4001, 0.5631, 0.3976], ["O", 0.773, 0.8474, 0.6974], ["Tb", 0.039, 0.5454, 0.6951], ["Tb", 0.624, 0.8302, 0.759], ["Tb", 0.1167, 0.2683, 0.6653], ["O", 0.0179, 0.199, 0.2421], ["N", 0.5128, 0.3404, 0.3706], ["Tb", 0.6143, 0.4112, 0.2904], ["Tb", 0.9483, 0.6501, 0.2516], ["O", 0.6542, 0.6826, 0.6127], ["Tb", 0.2853, 0.3369, 0.3474], ["N", 0.1104, 0.1613, 0.8407], ["Tb", 0.7747, 0.46, 0.8005], ["Tb", 0.4284, 0.5802, 0.642], ["Si", 0.5002, 0.9366, 0.5903], ["O", 0.879, 0.9485, 0.2799], ["Tb", 0.9401, 0.5801, 0.5754], ["O", 0.6424, 0.7192, 0.4823], ["N", 0.7299, 0.6041, 0.2283], ["Tb", 0.0777, 0.0593, 0.4585], ["Tb", 0.7328, 0.5956, 0.6791], ["N", 0.354, 0.5176, 0.5453], ["Tb", 0.9678, 0.4344, 0.3567], ["N", 0.7939, 0.1798, 0.3517], ["O", 0.1021, 0.9923, 0.2235], ["Tb", 0.1661, 0.9368, 0.5975], ["Tb", 0.3073, 0.9438, 0.4817], ["O", 0.8423, 0.4565, 0.4218], ["Si", 0.2259, 0.3333, 0.8399], ["N", 0.9991, 0.598, 0.8313], ["Tb", 0.3087, 0.2781, 0.5473], ["Si", 0.8684, 0.1585, 0.4072], ["O", 0.48, 0.1415, 0.44], ["O", 0.0305, 0.2994, 0.4113], ["O", 0.1774, 0.4602, 0.3196], ["N", 0.3863, 0.3946, 0.8106], ["O", 0.8759, 0.9194, 0.5164], ["O", 0.8938, 0.0211, 0.4045], ["N", 0.0738, 0.8903, 0.7987], ["O", 0.8417, 0.4745, 0.2998], ["Si", 0.4576, 0.4393, 0.7508], ["Si", 0.1815, 0.8182, 0.3713], ["O", 0.3292, 0.6518, 0.9062], ["O", 0.3381, 0.3238, 0.7109], ["Tb", 0.5527, 0.1154, 0.3583], ["Si", 0.8106, 0.7615, 0.4904], ["O", 0.815, 0.9745, 0.802], ["Tb", 0.7052, 0.3231, 0.481], ["N", 0.1333, 0.8916, 0.42], ["Tb", 0.2231, 0.6295, 0.8288], ["O", 0.199, 0.499, 0.6515], ["O", 0.1386, 0.4071, 0.8146], ["Si", 0.044, 0.0707, 0.2621], ["Tb", 0.0077, 0.6497, 0.4581], ["Tb", 0.9425, 0.2007, 0.7811], ["O", 0.3822, 0.6653, 0.2472], ["O", 0.5936, 0.8789, 0.3028], ["N", 0.5198, 0.1709, 0.2752], ["N", 0.8195, 0.6308, 0.5203], ["O", 0.7943, 0.3401, 0.5594], ["O", 0.6803, 0.5389, 0.8592], ["O", 0.2242, 0.0576, 0.5189], ["O", 0.6035, 0.433, 0.7419], ["N", 0.4461, 0.7914, 0.6303], ["O", 0.9404, 0.1748, 0.6117], ["O", 0.1847, 0.7249, 0.7543], ["Tb", 0.7702, 0.0722, 0.2789], ["Tb", 0.9358, 0.2547, 0.5322], ["N", 0.773, 0.1461, 0.4623], ["O", 0.2159, 0.1639, 0.6177], ["O", 0.8509, 0.751, 0.4304], ["N", 0.1521, 0.1139, 0.315], ["Tb", 0.5823, 0.5453, 0.5444], ["O", 0.7317, 0.2294, 0.7874], ["O", 0.23, 1.0, 0.6948], ["Si", 0.0384, 0.7233, 0.7857], ["N", 0.5224, 0.3811, 0.4802], ["Tb", 0.2686, 0.0157, 0.2806], ["O", 0.1208, 0.2477, 0.5055], ["O", 0.5147, 0.596, 0.7235], ["N", 0.3475, 0.9121, 0.3468], ["O", 0.4331, 0.4666, 0.2824], ["Tb", 0.7772, 0.2386, 0.6378], ["O", 0.4592, 0.6991, 0.8141], ["O", 0.714, 0.6711, 0.3357], ["O", 0.4367, 0.8645, 0.527], ["Tb", 0.947, 0.9395, 0.8533], ["N", 0.9066, 0.6514, 0.739], ["N", 0.6772, 0.0211, 0.5782], ["Tb", 0.7975, 0.9084, 0.6151], ["O", 0.1421, 0.7768, 0.5323], ["Si", 0.5874, 0.1358, 0.7536], ["O", 0.7222, 0.7932, 0.8952], ["Tb", 0.6571, 0.933, 0.4984], ["Tb", 0.2455, 0.1217, 0.7766], ["O", 0.8426, 0.4776, 0.6499], ["N", 0.0654, 0.4999, 0.5148], ["Tb", 0.1894, 0.4396, 0.2388], ["O", 0.9464, 0.3089, 0.7055], ["N", 0.1516, 0.6539, 0.3896], ["N", 0.0867, 0.5664, 0.2218], ["Tb", 0.5066, 0.5965, 0.8728], ["Tb", 0.9913, 0.8975, 0.7132], ["Tb", 0.3476, 0.6883, 0.3408], ["Tb", 0.2209, 0.4614, 0.467], ["O", 0.1392, 0.7143, 0.6353], ["H", 0.3922, 0.7498, 0.232], ["H", 0.6829, 0.5714, 0.1931], ["H", 0.1732, 0.6536, 0.2069], ["H", 0.5411, 0.1546, 0.238], ["H", 0.3546, 0.7359, 0.9255], ["H", 0.7556, 0.594, 0.8831], ["H", 0.243, 0.4507, 0.9171], ["H", 0.7024, 0.8629, 0.9092]]}, "definitions": "The barrier for holes is the channel's valence edge less the insulator's, and that for electrons is the insulator's conduction edge less the channel's. By our own rule, the glass's valence edge passes over one filled level for every 20 anions, which in oxides usually puts it 0.2 to 0.7 eV under the highest, and with nitrogen can put it further. Its conduction edge passes over up to as many empty levels that are spread over fewer than ten atoms.", "notes_on_the_results": {"why_null": "Most of this design's stacks have no gap, so charge can cross their interfaces and pin the line-up. The mean barriers are left null, as are those of each stack with no gap."}, "run_times": ["r²SCAN and HSE06 on the channel in our DFT code, 2 runs (3 to 12 atoms): 8 to 30 s each on 16 vCPUs (AMD EPYC, Intel Xeon).", "melt, quench and vibrations of the glass with PET-MAD, 6 runs (103 atoms): 1,959 to 2,384 s each on 4 vCPUs (AMD EPYC).", "r²SCAN relaxation of the glass in our DFT code, 6 runs (103 atoms): 159 to 910 s each on 16 vCPUs (AMD EPYC, Intel Xeon).", "levels of the glass in our DFT code, once with HSE06 and twice with dielectric-dependent PBE0, 6 runs (103 atoms): 219 to 368 s each on 16 vCPUs (AMD EPYC).", "melt and quench of the film with PET-MAD, 16 runs (131 atoms): 889 to 2,569 s each on 4 vCPUs (AMD EPYC, Intel Xeon).", "relaxation of the sheet on the film with PET-MAD and D3, 16 runs (167 atoms): 389 to 765 s each on 4 vCPUs (AMD EPYC).", "r²SCAN+rVV10 relaxation of the stack in our DFT code, 16 runs (167 atoms): 89 to 169 s each on 16 vCPUs (AMD EPYC, Intel Xeon)."]}